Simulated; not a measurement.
{"formula": "Tl2Mn3Te6", "space_group": "C2/m", "property": "Bader charges", "method": {"name": "r²SCAN+rVV10, with Bader's analysis of the density", "program": "our DFT code", "known_error": "In our tests on over 100 crystals, our DFT code's and VASP's mean charges of an element differed by 0.01 e in the median, and by about 0.3 e at most, in perchlorates, where our DFT code's match a calculation with all the electrons."}, "notes": ["A Bader charge is not an oxidation state: in a salt it's usually smaller, and in an alloy it also counts how the atoms share the space.", "Our own script averages the atoms' charges, and gives any maximum of the density on a bond between two like atoms of a non-metal or metalloid to those atoms.", "Electrons between the atoms, as in an electride, count as an atom's unless the density has a maximum there.", "The values leave out spin–orbit coupling.", "The remaining notes are on the crystal's structure and ground state.", "r²SCAN+rVV10 can give a metal moments that are too large, or that the real one lacks, and can choose the wrong order."], "structure": {"cell": {"a": 6.974, "b": 12.081, "c": 8.039, "beta": 107.33}, "sites": [["Tl", "4g", 0, 0.1636, 0], ["Mn", "2c", 0, 0, 0.5], ["Mn", "4h", 0, 0.3271, 0.5], ["Te", "4i", 0.2714, 0, 0.3086], ["Te", "8j", 0.2377, 0.1647, 0.7029]], "relaxed_in": "r²SCAN+rVV10", "starting_structure": "a calculated one from the Alexandria database"}, "values": {"mean_charges_e": {"Tl": 0.43, "Mn": 0.94, "Te": -0.61}, "mean_basin_volumes_Å3": {"Tl": 29.9, "Mn": 12.9, "Te": 37.1}}, "ground_state": {"method": "r²SCAN+rVV10", "program": "our DFT code", "energy_above_hull_meV_per_atom": 26, "magnetic_order": "ferromagnetic"}, "run_times": {"this_property": ["Our DFT code, r²SCAN+rVV10 single point with Bader charges (11 atoms, 294 k-points, spin-polarised): 58 s on 16 vCPUs (AMD EPYC)."]}}